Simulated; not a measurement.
{"formula": "Bi2Mo3O12", "space_group": "P2_1/c", "property": "Seebeck coefficient against doping and temperature", "of": {"carriers": "electrons"}, "method": {"name": "Boltzmann equation at a constant relaxation time, on HSE06's bands without spin–orbit coupling, as our own script fitted them to its levels and r²SCAN's", "program": "The DFT code and BoltzTraP2 26.3.1", "known_error": "In our only tests with gaps over 1 eV in r²SCAN, on three oxides and TiCoSb, whose gaps reach 2.2 eV, it fell short of all 14 measured coefficients, typically by a third. Those tests were with spin–orbit coupling. Our checks add no k-points between the lines that a note describes, so a value can occasionally be off by several times what they show, above all where many bands cross near an edge, as in a supercell."}, "notes": ["Each mass is that of one parabolic band with as many electrons and the same conductivity or Seebeck coefficient.", "The values without an axis are for grains of all orientations side by side. In so low a symmetry the axes are the conductivity's principal ones, which are found anew at each doping and temperature.", "While one sign of carrier conducts, the coefficient depends on how the relaxation time changes with energy, and not on its length. The second set of values has scattering in proportion to the density of states, which in doped crystals missed measurements by more, nearly always falling short, and sometimes had the wrong sign.", "The highest power factor is sought among the dopings of 10¹⁷ to 10²¹ per cm³ that give the coefficient the carriers' own sign, and leave the Fermi level within 0.5 eV of the gap.", "Doping only moves the Fermi level in the static crystal's bands, which is crude at 10²¹ per cm³. Phonon drag and polarons are left out, and whether the crystal can be so doped or so heated isn't calculated.", "The remaining notes are on the crystal's structure and ground state.", "With spin–orbit coupling a gap in r²SCAN is usually too narrow, so it needn't be nearer the real one than the gap without."], "caution": "Some of these results are doubtful; see the notes after them.", "values": {"net_doping_per_cm3": [1e+18, 1e+19, 1e+20, 1e+21], "seebeck_coefficient_microvolt_per_K": {"300 K": [-638, -440, -246, -84], "600 K": [-717, -519, -322, -133], "900 K": [-754, -555, -357, -161]}, "seebeck_coefficient_with_scattering_by_density_of_states_microvolt_per_K": {"300 K": [-598, -400, -204, -38], "600 K": [-670, -472, -275, -91], "900 K": [-715, -516, -319, -127]}, "seebeck_coefficient_by_axis_microvolt_per_K": {"best conducting": {"300 K": [-640, -442, -248, -92], "600 K": [-724, -526, -329, -141], "900 K": [-760, -561, -363, -166]}, "second": {"300 K": [-634, -436, -239, -64], "600 K": [-698, -499, -301, -107], "900 K": [-732, -534, -335, -138]}, "third": {"300 K": [-643, -445, -251, -89], "600 K": [-725, -526, -329, -142], "900 K": [-764, -566, -368, -174]}}, "conductivity_over_relaxation_time_1e18_per_ohm_m_s": {"300 K": [0.012, 0.12, 1.2, 9.8], "600 K": [0.0095, 0.095, 0.93, 8.0], "900 K": [0.0074, 0.074, 0.73, 6.4]}, "conductivity_over_relaxation_time_by_axis_1e18_per_ohm_m_s": {"best conducting": {"300 K": [0.021, 0.21, 2.1, 18], "600 K": [0.018, 0.18, 1.7, 16], "900 K": [0.014, 0.14, 1.4, 13]}, "second": {"300 K": [0.011, 0.11, 1.1, 7.9], "600 K": [0.0078, 0.077, 0.76, 5.8], "900 K": [0.0055, 0.055, 0.54, 4.3]}, "third": {"300 K": [0.0036, 0.036, 0.35, 3.0], "600 K": [0.003, 0.03, 0.3, 2.6], "900 K": [0.0024, 0.024, 0.24, 2.2]}}, "fermi_level_above_the_conduction_band_bottom_eV": {"300 K": [-0.13, -0.07, -0.01, 0.1], "600 K": [-0.32, -0.2, -0.08, 0.07], "900 K": [-0.53, -0.35, -0.17, 0.03]}, "conductivity_mass_in_electron_masses": {"300 K": [2.4, 2.4, 2.4, 2.9], "600 K": [3.0, 3.0, 3.0, 3.5], "900 K": [3.8, 3.8, 3.8, 4.4]}, "seebeck_mass_in_electron_masses": {"300 K": [3.1, 3.1, 3.0, 3.0], "600 K": [2.8, 2.8, 2.8, 2.6], "900 K": [2.5, 2.5, 2.5, 2.3]}, "highest_power_factor_over_relaxation_time_1e10_W_per_m_K2_s": {"300 K": 8.6, "600 K": 15, "900 K": 17}, "doping_at_that_power_factor_per_cm3": {"300 K": 3e+20, "600 K": 6e+20, "900 K": 7e+20}, "seebeck_coefficient_at_that_power_factor_microvolt_per_K": {"300 K": -151, "600 K": -178, "900 K": -190}, "gap_of_these_bands_eV": 3.68}, "structure": {"cell": {"a": 7.709, "b": 11.463, "c": 11.951, "beta": 114.61}, "sites": [["Bi", "4e", 0.09, 0.1294, 0.4181], ["Bi", "4e", 0.2634, 0.6329, 0.7562], ["Mo", "4e", 0.0435, 0.6139, 0.4191], ["Mo", "4e", 0.2601, 0.1321, 0.8006], ["Mo", "4e", 0.4241, 0.6501, 0.1073], ["O", "4e", 0.0444, 0.2087, 0.8007], ["O", "4e", 0.0606, 0.0542, 0.2394], ["O", "4e", 0.1276, 0.2108, 0.0783], ["O", "4e", 0.1345, 0.5493, 0.5777], ["O", "4e", 0.1564, 0.0584, 0.6603], ["O", "4e", 0.2219, 0.6962, 0.1489], ["O", "4e", 0.2319, 0.7043, 0.4328], ["O", "4e", 0.2962, 0.5606, 0.9791], ["O", "4e", 0.3035, 0.0289, 0.9111], ["O", "4e", 0.3754, 0.2069, 0.4284], ["O", "4e", 0.4568, 0.0503, 0.2799], ["O", "4e", 0.4881, 0.185, 0.7973]], "relaxed_in": "r²SCAN", "starting_structure": "a calculated one from the Materials Project"}, "ground_state": {"method": "r²SCAN", "program": "dft", "energy_above_hull_meV_per_atom": 0, "magnetic_order": "none"}, "notes_on_the_results": {"notes": ["The bands are r²SCAN's, corrected by a fit to HSE06's own levels at 33 k-points. Near the edges the fit misses a point that is left out of it by about 4 meV, on average.", "The bands have a gap of 3.68 eV, against a gap of 2.91 eV in r²SCAN.", "Within 0.3 eV of their bottom, the conduction bands have minima at Γ (one valley), at the zone-boundary point k = (0, 0, 0.5) (one valley, 0.02 eV higher), at the zone-boundary point k = (0, 0.5, 0) (one valley, 0.08 eV higher), at Γ (one valley, 0.15 eV higher) and further off at other points. Here k is in the reciprocal axes of the conventional cell. Valleys with a barrier of under 15 meV between them count as one. Where two bands cross, the interpolation can make the crossing look like a valley.", "These bands leave out spin–orbit coupling, which in so large a cell could need more than the 108 GiB of memory that we gave a run. It would change the coefficient wherever it splits or moves a band's edge. In the DFT code's r²SCAN, the bands have a gap of 2.72 eV with it, and a gap of 2.90 eV without.", "The sums count the calculated bands' states within 1.2 eV of the band edges, with BoltzTraP2's limit on the Fermi function's argument (fd._FD_XMAX) set to 60. For the second set, our script finds the mean squared velocity at each energy in bins of 0.005 meV, on up to eight randomly shifted k-meshes.", "BoltzTraP2 interpolated the bands from 459 k-points that symmetry leaves distinct, and misses further points near the edges by about 2 meV. The crystal's lattice planes lie up to 11.5 Å apart, so each k-point near a band edge was put on a line of 16 across the zone, at right angles to those planes. As a check, the sums were repeated with lines of half as many, and with a Fourier series that is smoother from one line to the next, each time with other random shifts. That changes the given tables of Seebeck coefficients and conductivities by 4% or less, with a coefficient's size taken as at least 86 μV/K and at most 500.", "The remaining notes are on the crystal's structure and ground state.", "The ground state's band edges weren't searched for again with spin–orbit coupling, so its gap with that may be too wide.", "Without spin–orbit coupling, a wide gap in r²SCAN of an oxide of Bi is typically within about 10% of the measured edge of absorption."]}, "run_times": {"this_property": ["r²SCAN single point with band energies, 6 runs (68 atoms, 12 k-points): from 13 s (bands at 3 k-points) to 59 s (bands at 51 k-points) on 16 vCPUs (AMD EPYC), summing to 3.5 min.", "Gaussian-process model of a hybrid's correction to the bands, 3 runs: 1 to 2 s each on 4 vCPUs (Intel Xeon), summing to 4 s.", "HSE06 single point with band energies, 5 runs (68 atoms, 4 k-points, bands at 6 k-points, light settings): 41 to 51 s each on 32 vCPUs, summing to 3.8 min.", "r²SCAN single point with band energies, 7 runs (68 atoms, 12 k-points): from 55 s to 3.0 min (both of those: bands at 50 k-points) on 16 vCPUs (Intel Xeon), summing to 12 min.", "BoltzTraP2, band interpolation and Boltzmann transport, 3 runs (68 atoms, 46 bands): from 24 s (250 irreducible k-points) to 31 s (459 irreducible k-points) on 4 vCPUs (AMD EPYC), summing to 81 s.", "BoltzTraP2, band interpolation and search for valleys (68 atoms, 46 bands, 114 irreducible k-points): 2 s on 4 vCPUs (AMD EPYC).", "Together these used 6.4 vCPU-hours."]}}